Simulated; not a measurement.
{"formula": "Tl2S", "space_group": "R3", "property": "relaxed structure and ground state", "method": {"name": "vdW-DF3-opt2", "program": "VASP 6.6.1", "in_general": "The crystal is relaxed with density functional theory in VASP, a plane-wave PAW code, using vdW-DF3-opt2, a nonlocal van der Waals functional, with spin. DFT starts from a learned potential's guess (PET-MAD or PET-OMat) where that lies near the starting structure, and from the starting structure too where the guess goes far. A few collinear magnetic orders are tried wherever a moment survives, and the relaxation keeps the starting symmetry unless such an order lowers it. All this is at 0 K, for perfectly ordered crystals, without zero-point energy, spin–orbit coupling or a Hubbard U. VASP gives the energies, forces and stresses, and our own optimiser moves the atoms and the cell, with the stress corrected for the finite cutoff.", "caveats": ["Spin–orbit coupling, which is left out, may narrow or close this gap. In our tests on 202 insulators with thallium, pooled over methods from PBE and r²SCAN to hybrids and G₀W₀, it took 0.15 eV off the gap in the median, and up to 1.0."]}, "structure": {"cell": {"a": 12.338, "c": 18.152}, "sites": [["Tl", "9b", 0.0779, 0.8756, 0], ["Tl", "9b", 0.0925, 0.5598, 0.9796], ["Tl", "9b", 0.0938, 0.567, 0.3118], ["Tl", "9b", 0.199, 0.4245, 0.8479], ["Tl", "9b", 0.204, 0.0794, 0.8281], ["Tl", "9b", 0.2039, 0.082, 0.494], ["S", "3a", 0, 0, 0.1125], ["S", "3a", 0, 0, 0.3831], ["S", "3a", 0, 0, 0.7174], ["S", "9b", 0.0024, 0.6601, 0.1012], ["S", "9b", 0.0075, 0.341, 0.7259]], "relaxed_in": "vdW-DF3-opt2", "starting_structure": "a measured one from the Crystallography Open Database", "before_relaxation": {"space_group": "R3", "cell": {"a": 12.15, "c": 18.19}, "sites": [["Tl", "9b", 0.0773, 0.8743, 0], ["Tl", "9b", 0.0935, 0.562, 0.9812], ["Tl", "9b", 0.0948, 0.5679, 0.3122], ["Tl", "9b", 0.1986, 0.426, 0.8494], ["Tl", "9b", 0.2045, 0.0791, 0.8298], ["Tl", "9b", 0.2066, 0.0821, 0.496], ["S", "3a", 0, 0, 0.1146], ["S", "3a", 0, 0, 0.3859], ["S", "3a", 0, 0, 0.7187], ["S", "9b", 0.0025, 0.663, 0.105], ["S", "9b", 0.0099, 0.3425, 0.7248]]}}, "values": {"volume_Å3_per_atom": 29.54, "density_g_per_cm3": 8.26, "formation_energy_eV_per_atom": -0.358, "band_gap_eV": 0.89, "least_direct_gap_eV": 1.04, "magnetic_order": "none"}, "measured": ["Measured at an unlisted temperature: a = 12.150 Å and c = 18.190 Å (Giester et al., Journal of Solid State Chemistry, 2002; COD 9012277). The relaxed volume is 2.9% larger. In the measured cell, the relaxed fractional coordinates put every atom within 0.06 Å of its measured place."], "notes_on_the_results": {"notes": ["Relaxed Tl₂S: space group R3, 27 atoms in the primitive cell, 29.54 Å³ per atom, 8.26 g/cm³", "Neighbours: Tl1 has 3 S (1 at 2.86, 1 at 2.97 and 1 at 2.99 Å) and 6 Tl at 3.58 to 3.82 Å. Tl2 and Tl4 have 3 S at 2.88 to 3.02 Å and 4 Tl at 3.52 to 3.67 Å. Tl3 has 3 S (1 at 2.89, 1 at 2.90 and 1 at 3.06 Å) and 5 Tl at 3.58 to 3.67 Å. Tl5 has 3 S (1 at 2.86 and 2 at 2.98 Å) and 2 Tl at 3.59 and 3.66 Å [TlS₃, with angles of 89, 91 and 92°]. Tl6 has 3 S (1 at 2.87, 1 at 2.94 and 1 at 2.98 Å) and 3 Tl (1 at 3.63, 1 at 3.66 and 1 at 3.67 Å). S1, S2, S3, S4 and S5 have 6 Tl at 2.86 to 3.06 Å [STl₆ octahedron, angles 73 to 109°].", "The strongest bonds, judged by their lengths, form layers, and the shortest contact between those is Tl–Tl at 3.52 Å.", "DFT ends in this structure both from the starting structure and from a learned potential's guess.", "Formation energy: −0.358 eV per atom, from hcp Tl (space group P6_3/mmc) and orthorhombic S₈ (space group Fddd).", "Magnetism: no moments survive from a start with parallel spins.", "Band gap (vdW-DF3-opt2): 0.89 eV, indirect, from Γ to the zone-boundary point k = (0, 0.5, 1). The least direct gap is 1.04 eV, at a point near k = (0.07, 0.18, 0.41). Spin–orbit coupling, which is left out, may narrow or close this gap. In our tests on 202 insulators with thallium, pooled over methods from PBE and r²SCAN to hybrids and G₀W₀, it took 0.15 eV off the gap in the median, and up to 1.0. Here k is in the reciprocal axes of the conventional cell."]}, "run_times": {"this_calculation": ["The learned potential PET-MAD, first guess at the structure, which DFT may not use (27 atoms): 13 s on 4 vCPUs (AMD EPYC).", "VASP, vdW-DF3-opt2 single point, 2 runs (27 atoms, 9 k-points, spin-polarised, light settings): 1.7 to 1.8 min each on 32 vCPUs.", "The learned potential PET-OMat, finite-difference Hessian to precondition DFT's relaxation, 5 runs (27 atoms): 13 to 20 s each on 4 vCPUs (AMD EPYC), summing to 78 s.", "VASP, vdW-DF3-opt2 relaxation, 5 runs (27 atoms): from 3.9 min (9 k-points, 3 steps) to 29 min (3×3×3 k-mesh, 8 steps) on 32 vCPUs, summing to 58 min.", "VASP, vdW-DF3-opt2 single point with band energies (27 atoms, 32 k-points, bands at 130 k-points): 25 min on 32 vCPUs (AMD EPYC).", "Together these used 46 vCPU-hours."]}}